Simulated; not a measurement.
{"formula": "RbEuTiO4", "space_group": "P4/nmm", "property": "relaxed structure and formation energy", "method": {"name": "r²SCAN", "program": "dft", "known_error": "On oxides and halides in our tests, it missed measured formation enthalpies by 0.07 eV per atom and volumes by 1% on average. Its competing phases and elements may have used any of our builds. Put on one zero, their energies agreed within 0.13 meV per atom in nine of ten, but about one magnetic run in fifty ended in another state."}, "notes": ["A learned potential took the relaxation's first steps, and DFT finished it. No distortion of lower symmetry was looked for, except any that an order of spins or orbitals brings, so the crystal may be unstable against one.", "In our tests the cohesive energies of 22 transition metals missed by 0.4 eV per atom on average, and a compound carries its elements' errors in proportion.", "A label such as O1 counts that element's sites, in the structure's order.", "r²SCAN puts Eu's filled 4f levels too high, which narrows the gap of a compound of divalent Eu or closes it, and its volume can be 5% too small. It also binds trivalent Eu too weakly, by about 0.6 eV for each Eu atom beyond its usual error, in our test against measurement.", "Beside the open 4f shell of trivalent Ce, Eu or Yb, the gap in r²SCAN usually opens at the 4f levels, and was 4 to 8 times too narrow in our tests on five oxides.", "r²SCAN can choose the wrong magnetic order, or give one to a crystal that really has none."], "caution": "Some of these results are doubtful; see the notes after them.", "structure": {"origin_choice": 2, "cell": {"a": 3.856, "c": 13.488}, "sites": [["Rb", "2c", 0.25, 0.25, 0.0958], ["Eu", "2c", 0.25, 0.25, 0.4], ["Ti", "2c", 0.25, 0.25, 0.7399], ["O", "2c", 0.25, 0.25, 0.5635], ["O", "2c", 0.25, 0.25, 0.8693], ["O", "4f", 0.75, 0.25, 0.2887]], "relaxed_in": "r²SCAN", "before_relaxation": {"source": "a guess, made by putting other elements into a structure that a learned potential had relaxed, and scaling its cell", "space_group": "P4/nmm", "origin_choice": 2, "cell": {"a": 3.848, "c": 13.639}, "sites": [["Rb", "2c", 0.25, 0.25, 0.0956], ["Eu", "2c", 0.25, 0.25, 0.3986], ["Ti", "2c", 0.25, 0.25, 0.7456], ["O", "2c", 0.25, 0.25, 0.5661], ["O", "2c", 0.25, 0.25, 0.8725], ["O", "4f", 0.75, 0.25, 0.2822]]}}, "values": {"formation_energy_eV_per_atom": -2.981, "cohesive_energy_eV_per_atom": 5.69, "band_gap_eV": 0.28, "gap_is_direct": false, "least_direct_gap_eV": 0.3, "density_g_per_cm3": 5.78, "volume_Å3_per_atom": 14.33, "magnetic_order": "ferromagnetic", "kind_of_order_is_decided_in_this_method": false, "net_moment_μB_per_formula_unit": 6.0, "dimensions_of_bonding": 3, "is_polar": false, "nearest_neighbours_Å": {"Ti–O": 1.75, "Eu–O": 2.21, "Rb–O": 2.77}, "neighbours": {"Rb": "9 O (4 at 2.77, 1 at 3.05 and 4 at 3.24 Å)", "Eu": "9 O (1 at 2.21, 4 at 2.44 and 4 at 2.77 Å)", "Ti": "6 O (1 at 1.75, 4 at 1.97 and 1 at 2.38 Å) [TiO₆ octahedron, uneven bonds, angles 79 to 101°]", "O1": "5 Eu (1 at 2.21 and 4 at 2.77 Å) and 1 Ti at 2.38 Å", "O2": "1 Ti at 1.75 Å and 5 Rb (4 at 2.77 and 1 at 3.05 Å)", "O3": "2 Ti at 1.97 Å (157° apart), 2 Eu at 2.44 Å and 2 Rb at 3.24 Å"}, "shortest_distances_of_other_pairs_Å": {"Eu–Ti": 3.32, "Rb–Ti": 3.51, "Rb–Rb": 3.76, "Eu–Eu": 3.84, "Ti–Ti": 3.86}}, "notes_on_the_results": {"notes": ["Through its 9 O, Eu shares faces with 4 Eu and 4 Ti, edges with 4 Eu, and corners with 4 Eu and 1 Ti. Through its 6 O, Ti shares faces with 4 Eu, and corners with 1 Eu and 4 Ti (Ti–O–Ti 157°). That count leaves out Rb.", "The formation energy is relative to bcc Rb, distorted bcc Eu (antiferromagnetic in r²SCAN), ω-Ti (lower in r²SCAN than its usual form) and O₂ molecules.", "No energy above the hull was calculated in this method.", "Its Eu has a moment of about 6 μB, which marks it as trivalent, or nearly so. The real trivalent ion has no moment in its ground state, since its orbital moment, which is left out here, cancels its spin. r²SCAN also puts its one empty majority-spin 4f level at or just above the Fermi level, which closes any real gap or makes it far too narrow.", "The magnetic order is undecided, since the lowest states are too close to rank with confidence.", "An order of the f orbitals shifts atoms by up to 0.09 Å, which is averaged out in the structure that is given. Before that averaging, Eu has 9 O at 2.21 to 2.87 Å.", "The band gap is indirect, from Γ to a point near k = (0.28, 0.26, 0.5). Both edges of the gap belong to the majority spin. The least direct gap within one spin lies at Z. Here k is in the reciprocal axes of the conventional cell.", "The f electrons can settle in several states here, and a plain start needn't reach the lowest. So after a first relaxation and search of the magnetic orders, the DFT code searched for it, on coarse settings and with no symmetry imposed. The r²SCAN structure and order were then found again, starting from that search's orbitals, which may have less symmetry than the structure that is given. A lower state may still exist, as in a larger cell. Each search of the orbitals was also tried with a negligible U, of 10⁻⁶ eV, which can change where it ends. The crystal isn't compared with competing phases, since their orbitals weren't searched in that way."]}, "run_times": {"relaxation_and_ground_state": ["The learned potential PET-OMat, first guess at the structure, which DFT may not use (14 atoms): 11 s on 4 vCPUs (Intel Xeon).", "r²SCAN single point, 7 runs (14 atoms, spin-polarised): from 15 s (50 k-points) to 31 s (144 k-points, light settings) on 4 vCPUs (Intel Xeon), summing to 2.7 min.", "r²SCAN single point, 10 runs (spin-polarised): from 7 s (28 atoms, 72 k-points, light settings) to 91 s (56 atoms, 54 k-points, light settings) on 16 vCPUs, summing to 4.4 min.", "r²SCAN relaxation (14 atoms, 196 k-points, spin-polarised, 7 steps): 9 s on 16 vCPUs (AMD EPYC).", "r²SCAN search for the lowest filling of the orbitals, 2 runs (14 atoms, 16 k-points, spin-polarised, light settings): 93 s to 2.1 min each on 8 vCPUs (Intel Xeon).", "r²SCAN search for the lowest filling of the orbitals, 4 runs (18 k-points, spin-polarised, light settings): from 2.1 min (14 atoms) to 21 min (28 atoms) on 4 vCPUs (Intel Xeon), summing to 38 min.", "r²SCAN single point (14 atoms, 128 k-points, spin-polarised): 6.6 min on 8 vCPUs (Intel Xeon).", "r²SCAN single point, 14 runs (spin-polarised): from 3.3 min (14 atoms, 112 k-points, light settings) to 62 min (56 atoms, 28 k-points, light settings) on 4 vCPUs (Intel Xeon), summing to 2.7 h.", "r²SCAN relaxation, 3 runs (spin-polarised): from 20 min (14 atoms, 196 k-points, 2 steps) to 37 min (28 atoms, 98 k-points, 2 steps) on 4 vCPUs (Intel Xeon), summing to 81 min.", "r²SCAN single point with band energies, 2 runs (14 atoms, 196 k-points, spin-polarised): 6.0 min (bands at 25 k-points) and 12 min (bands at 152 k-points) on 4 vCPUs (Intel Xeon).", "Together these used 23 vCPU-hours."]}}